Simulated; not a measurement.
{"material": "amorphous SiO₂/largely crystalline HfO₂ with an oxide layer of 75% Ba and 25% Dy", "family": "dipole layers between amorphous silica and largely crystalline hafnia", "design": {"dopant": "Ba", "codopant": "Dy", "share": 25}, "added_cations_1e14_per_cm2": {"Ba": 5.44, "Dy": 1.81}, "method": "Learned potentials made this structure. NEP89 quenched the two films, and PET-MAD relaxed them, and then, with every mass set to 25 u, melted the middle of the stack at 5000 K, held it at 3200 K for 4.5 ps, cooled it to 1400 K in 9 ps and then to 100 K, and relaxed it. r²SCAN in our DFT code at 500 eV (PAW, Γ point, dipole correction) then relaxed it for up to 12 steps, towards 0.12 eV/Å. Atoms tagged 0 stayed where the potentials put them, and those tagged 2 moved as one body. The undoped stacks' and crystalline oxides' values were calculated beforehand in our DFT code, with the same PAW files. A threshold shift is the vacuum step of a blank, which is the same stack with a layer of HfO₂, less this stack's. The learned potential is poor for open 4f shells, so it melted Y in place of Dy, and only the DFT relaxation tells the two apart. There Dy is trivalent, with its 4f electrons held in the core, so their levels are left out of the gap.", "check_against_measurements": "This method missed its check: for six elements, differences between mean shifts were 0.32 V off, where 0.25 was allowed and predicting no change gives 0.44. That supports a large change's direction, and not its size. The other quantities are unchecked. No measured shift was compared for Ba. Measured with Dy alone, in other stacks: about −0.25 V from a 1 nm cap, of which an unknown share reached the interface (Van Elshocht et al., Journal of Vacuum Science and Technology B 27, 209, 2009).", "limits": "There is no silicon channel, gate metal or fixed charge, and the layer was put at the interface by hand. The potentials have no explicit long-range electrostatics. PET-MAD's energies favour large dipoles more than r²SCAN's do, so it probably exaggerates differences between layers. The slab's free faces can set its gap. The melt's height is fixed by an assumed volume for each oxide, which the added thickness mostly repeats.", "note": "This is one small glass. Its step scatters from glass to glass by 0.6 to 1.2 V, depending on the layer, so only the mean of many is a prediction. A state's shares are as our DFT code divides it among the atoms, and another division would give other shares.", "caution": "Some of these results are doubtful; see the notes after them.", "zero_of_the_shifts": "The blank only adds HfO₂ to HfO₂, which should shift nothing, yet its vacuum step lies 0.26 ± 0.05 V from that of the stack with no layer, for an unknown cause. So the zero of these shifts is unsure by about that much, and those from the blank were mostly more negative than the measured ones.", "threshold_shift_of_all_cells_V": {"mean": -1.202, "standard_error": 0.08, "cells": 128, "mean_from_the_stack_with_no_layer": -0.937}, "r2SCAN": {"vacuum_step_hafnia_less_silica_eV": -0.319, "slab_gap_eV": 3.983, "highest_filled_state_shares": {"O": 0.94, "Si": 0.04, "Hf": 0.0, "Ba": 0.03, "Dy": 0.0}, "lowest_empty_state_shares": {"O": 0.63, "Si": 0.2, "Hf": 0.04, "Ba": 0.08, "Dy": 0.05}, "threshold_shift_V": -1.2, "largest_force_left_eV_per_angstrom": 0.308, "dopants": {"Ba": {"effective_coordination_number": 5.42, "oxygen_bond_angstrom": 2.657, "share_of_its_oxygens_on_Si": 0.67, "share_of_its_oxygens_on_Hf": 0.3}, "Dy": {"effective_coordination_number": 4.72, "oxygen_bond_angstrom": 2.248, "share_of_its_oxygens_on_Si": 0.33, "share_of_its_oxygens_on_Hf": 0.56}}, "Si_O_Si_bridges": 45, "oxygens_on_one_Si": 7, "O_O_bonds": 0}, "structure_from_the_learned_potentials": {"cell_angstrom": [10.5, 10.5, 30.0], "elements": "O Si O Si O O O Si O O Si Si O O Si Si O Si O Si O O O O O O Si O O Si Si O Si O O O O O O O O O Si O Si Si Si Si O O O O O O O O Si Si O O O O Si Si O O Si O O O O Si O O Hf O Hf O O O O O O O Hf Hf O Hf O O O O O O O O O O O Hf O Hf O O O Hf Hf O Hf O Hf O O O O Hf O O O O O Hf Hf Hf O Hf O Hf O O O O O Hf Hf O Hf Hf Hf O Hf O Hf O O Ba O Ba O O O Ba Ba Ba Dy O Dy O Ba O O", "tags": "10011010111001110001011000111001110010000001100101111000100010110011111012112111111111122212211122222221211122212221212122211111222121122221112211111111111111111", "positions_angstrom": [[3.986, 1.367, 11.676], [8.084, 5.656, 6.829], [2.458, 1.23, 8.025], [9.792, 9.966, 12.76], [3.942, 5.808, 10.022], [4.621, 7.228, 5.734], [2.573, 3.354, 10.017], [8.967, 0.831, 7.413], [4.133, 6.848, 12.329], [5.699, 8.039, 10.516], [3.42, 4.504, 10.835], [7.81, 8.662, 7.031], [7.625, 8.585, 8.664], [8.44, 7.19, 10.763], [2.511, 6.615, 12.466], [6.64, 9.175, 9.829], [8.011, 5.58, 8.458], [2.859, 3.557, 5.996], [8.404, 7.239, 6.502], [8.359, 7.322, 12.398], [5.014, 1.647, 7.472], [8.902, 8.648, 13.149], [10.327, 3.769, 13.126], [6.356, 9.006, 6.399], [0.539, 3.223, 8.194], [4.599, 8.04, 8.197], [5.202, 2.319, 11.351], [9.052, 4.708, 10.861], [6.761, 7.303, 12.777], [5.016, 5.669, 6.148], [3.93, 6.607, 8.624], [7.156, 10.086, 11.106], [1.231, 7.372, 9.52], [2.418, 5.014, 12.032], [9.648, 1.973, 6.465], [4.716, 5.544, 7.726], [1.295, 0.912, 10.409], [10.43, 6.488, 9.181], [6.643, 5.344, 6.064], [5.637, 10.237, 8.987], [2.336, 6.854, 8.382], [2.965, 3.714, 7.608], [6.07, 1.26, 8.619], [6.471, 1.928, 12.292], [5.371, 7.814, 12.133], [10.417, 3.417, 6.675], [4.815, 8.59, 6.668], [7.185, 0.502, 12.491], [9.85, 0.458, 8.708], [9.942, 9.755, 11.153], [4.78, 9.337, 12.444], [0.53, 10.293, 13.67], [1.801, 7.349, 11.092], [3.967, 4.629, 5.401], [7.546, 1.38, 7.972], [0.984, 8.976, 9.273], [5.023, 9.734, 14.038], [3.644, 0.997, 6.883], [3.87, 9.921, 6.453], [9.304, 4.615, 6.444], [4.728, 3.859, 11.538], [1.226, 3.705, 5.692], [8.968, 5.941, 9.796], [9.035, 4.536, 12.568], [8.76, 9.914, 6.626], [3.258, 1.998, 5.636], [0.243, 10.348, 9.888], [6.481, 10.479, 13.902], [5.841, 2.229, 9.851], [7.693, 4.106, 13.293], [5.064, 8.249, 14.628], [2.073, 2.758, 8.56], [8.664, 3.68, 16.747], [3.231, 9.061, 22.777], [8.567, 3.765, 18.733], [1.953, 9.684, 17.14], [1.479, 7.946, 23.062], [1.422, 10.436, 20.724], [1.439, 2.492, 20.966], [6.946, 2.416, 18.871], [3.536, 10.063, 19.409], [8.527, 5.157, 20.344], [4.935, 2.195, 20.666], [2.082, 7.042, 13.937], [3.056, 1.145, 20.48], [3.258, 6.187, 20.437], [6.344, 10.111, 19.433], [10.23, 0.033, 24.165], [8.478, 4.131, 24.591], [4.977, 4.13, 24.599], [3.058, 7.507, 18.929], [8.481, 1.325, 24.54], [1.481, 9.385, 24.589], [4.958, 7.642, 20.88], [5.055, 5.098, 20.566], [1.459, 5.168, 20.75], [10.229, 9.061, 22.776], [8.478, 9.383, 24.591], [4.979, 6.574, 24.542], [3.231, 5.281, 24.167], [10.226, 1.284, 22.581], [3.231, 0.03, 24.168], [1.476, 6.575, 24.534], [6.845, 7.58, 18.901], [1.475, 1.326, 24.538], [10.195, 1.095, 20.438], [10.244, 6.359, 20.39], [8.536, 2.466, 20.942], [6.729, 0.031, 24.168], [3.232, 3.811, 22.777], [8.478, 2.695, 23.065], [8.521, 10.448, 20.629], [6.725, 3.812, 22.778], [3.231, 1.284, 22.585], [4.98, 9.382, 24.595], [1.419, 3.74, 19.312], [6.724, 6.535, 22.586], [4.796, 8.436, 17.141], [6.727, 9.062, 22.775], [10.22, 2.438, 18.896], [10.229, 6.533, 22.581], [8.478, 7.946, 23.065], [6.728, 5.28, 24.169], [1.51, 9.005, 19.222], [3.215, 4.646, 18.909], [8.515, 8.99, 19.155], [10.266, 7.75, 18.935], [4.976, 8.68, 19.075], [1.482, 4.133, 24.591], [3.23, 6.534, 22.584], [4.983, 1.325, 24.544], [2.636, 2.08, 18.763], [8.48, 6.572, 24.535], [5.131, 3.646, 18.891], [6.785, 6.214, 20.384], [10.23, 3.809, 22.776], [4.979, 7.944, 23.066], [1.481, 2.695, 23.064], [10.23, 5.281, 24.164], [1.461, 7.714, 20.929], [6.899, 1.22, 20.463], [10.288, 10.228, 18.874], [4.978, 2.694, 23.068], [6.728, 1.286, 22.584], [9.219, 6.143, 13.063], [1.659, 2.051, 12.868], [3.891, 0.023, 14.882], [0.277, 4.564, 15.572], [1.598, 2.381, 15.747], [8.294, 9.305, 17.215], [6.654, 4.925, 18.563], [10.14, 0.445, 16.428], [7.001, 7.487, 16.219], [6.791, 2.906, 15.218], [3.135, 8.427, 15.808], [8.719, 0.728, 12.919], [3.146, 1.401, 16.729], [8.5, 7.648, 20.922], [3.322, 9.92, 10.322], [4.777, 2.863, 17.072], [10.445, 4.984, 18.65]]}, "structure_after_r2SCAN": {"cell_angstrom": [10.5, 10.5, 30.0], "elements": "O Si O Si O O O Si O O Si Si O O Si Si O Si O Si O O O O O O Si O O Si Si O Si O O O O O O O O O Si O Si Si Si Si O O O O O O O O Si Si O O O O Si Si O O Si O O O O Si O O Hf O Hf O O O O O O O Hf Hf O Hf O O O O O O O O O O O Hf O Hf O O O Hf Hf O Hf O Hf O O O O Hf O O O O O Hf Hf Hf O Hf O Hf O O O O O Hf Hf O Hf Hf Hf O Hf O Hf O O Ba O Ba O O O Ba Ba Ba Dy O Dy O Ba O O", "tags": "10011010111001110001011000111001110010000001100101111000100010110011111012112111111111122212211122222221211122212221212122211111222121122221112211111111111111111", "positions_angstrom": [[3.954, 1.38, 11.475], [8.084, 5.656, 6.829], [2.458, 1.23, 8.025], [9.827, 9.898, 12.682], [3.929, 5.762, 9.987], [4.621, 7.228, 5.734], [2.545, 3.365, 10.013], [8.967, 0.831, 7.413], [4.065, 6.921, 12.152], [5.739, 7.996, 10.555], [3.423, 4.491, 10.832], [7.81, 8.662, 7.031], [7.625, 8.585, 8.664], [8.461, 7.14, 10.72], [2.496, 6.627, 12.389], [6.624, 9.136, 9.838], [8.011, 5.58, 8.458], [2.859, 3.557, 5.996], [8.404, 7.239, 6.502], [8.395, 7.236, 12.338], [5.014, 1.647, 7.472], [9.01, 8.536, 13.098], [10.064, 3.557, 13.039], [6.356, 9.006, 6.399], [0.539, 3.223, 8.194], [4.599, 8.04, 8.197], [5.215, 2.305, 11.302], [9.144, 4.643, 10.717], [6.819, 7.27, 12.748], [5.016, 5.669, 6.148], [3.93, 6.607, 8.624], [7.25, 10.062, 11.045], [1.216, 7.376, 9.495], [2.407, 5.009, 12.024], [9.648, 1.973, 6.465], [4.716, 5.544, 7.726], [1.3, 0.903, 10.346], [10.43, 6.488, 9.181], [6.643, 5.344, 6.064], [5.637, 10.237, 8.987], [2.336, 6.854, 8.382], [2.965, 3.714, 7.608], [6.07, 1.26, 8.619], [6.407, 1.795, 12.304], [5.355, 7.858, 12.266], [10.417, 3.417, 6.675], [4.815, 8.59, 6.668], [7.207, 0.407, 12.453], [9.85, 0.458, 8.708], [9.919, 9.717, 11.082], [4.894, 9.5, 12.226], [0.613, 10.26, 13.501], [1.736, 7.332, 11.064], [3.967, 4.629, 5.401], [7.546, 1.38, 7.972], [0.984, 8.976, 9.273], [5.024, 9.773, 13.848], [3.644, 0.997, 6.883], [3.87, 9.921, 6.453], [9.304, 4.615, 6.444], [4.715, 3.834, 11.547], [1.226, 3.705, 5.692], [8.988, 5.919, 9.748], [8.912, 4.446, 12.375], [8.76, 9.914, 6.626], [3.258, 1.998, 5.636], [0.245, 10.337, 9.86], [6.574, 10.323, 13.878], [5.921, 2.273, 9.832], [7.412, 4.204, 12.8], [4.978, 8.144, 14.09], [2.073, 2.758, 8.56], [8.731, 4.153, 16.135], [3.316, 9.407, 22.03], [8.635, 4.113, 18.089], [1.94, 9.997, 16.565], [1.564, 8.292, 22.316], [1.51, 10.795, 20.002], [1.516, 2.837, 20.235], [7.037, 2.729, 18.087], [3.656, 10.441, 18.673], [8.59, 5.524, 19.642], [5.039, 2.547, 19.945], [2.048, 7.018, 13.871], [3.146, 1.481, 19.782], [3.314, 6.58, 19.651], [6.492, 10.461, 18.704], [10.314, 0.38, 23.419], [8.563, 4.477, 23.845], [5.062, 4.476, 23.852], [3.112, 7.864, 17.972], [8.566, 1.671, 23.794], [1.566, 9.731, 23.842], [4.982, 7.993, 20.106], [5.062, 5.44, 19.864], [1.56, 5.513, 20.027], [10.313, 9.407, 22.029], [8.563, 9.729, 23.845], [5.064, 6.92, 23.795], [3.315, 5.627, 23.421], [10.311, 1.63, 21.834], [3.316, 0.376, 23.421], [1.561, 6.921, 23.788], [6.905, 7.908, 18.212], [1.56, 1.672, 23.791], [10.279, 1.461, 19.72], [10.316, 6.689, 19.667], [8.615, 2.849, 20.17], [6.814, 0.378, 23.421], [3.316, 4.157, 22.03], [8.562, 3.041, 22.319], [8.596, 10.828, 19.953], [6.81, 4.158, 22.031], [3.316, 1.63, 21.839], [5.064, 9.728, 23.848], [1.514, 4.098, 18.598], [6.809, 6.881, 21.839], [5.015, 8.975, 16.412], [6.812, 9.409, 22.029], [10.329, 2.788, 18.157], [10.314, 6.879, 21.834], [8.563, 8.292, 22.318], [6.812, 5.626, 23.423], [1.528, 9.373, 18.52], [3.275, 5.069, 18.12], [8.572, 9.347, 18.486], [10.351, 8.092, 18.236], [5.121, 9.089, 18.342], [1.567, 4.479, 23.844], [3.315, 6.88, 21.837], [5.067, 1.671, 23.797], [2.822, 2.509, 18.128], [8.565, 6.918, 23.789], [5.143, 3.97, 18.205], [6.814, 6.532, 19.673], [10.315, 4.155, 22.03], [5.064, 8.29, 22.32], [1.566, 3.041, 22.317], [10.315, 5.627, 23.418], [1.628, 8.036, 20.159], [6.994, 1.591, 19.725], [10.327, 10.572, 18.213], [5.063, 3.04, 22.321], [6.812, 1.632, 21.837], [9.237, 6.02, 12.978], [1.647, 2.106, 12.629], [3.854, 0.083, 14.536], [0.444, 4.905, 15.068], [1.708, 2.588, 15.269], [8.4, 9.572, 16.552], [6.682, 5.244, 17.907], [10.146, 0.866, 15.804], [7.183, 7.64, 15.639], [6.878, 3.016, 14.888], [3.086, 8.442, 15.634], [8.741, 0.644, 12.905], [3.244, 1.563, 16.196], [8.585, 7.996, 20.192], [3.326, 9.852, 10.265], [4.818, 3.146, 16.413], [10.526, 5.346, 17.966]]}, "notes_on_the_results": {"known_limit": "Where our DFT code holds a lanthanide's 4f shell in the core, it uses pslibrary's PAW files with an added f projector. That projector was set by agreement with VASP, so a repeat in VASP isn't wholly independent. "}, "run_times": ["melt and quench of 2 cells with the learned potential PET-MAD, 64 runs (161 atoms): 2,192 to 5,043 s each on 4 vCPUs (AMD EPYC, Intel Xeon).", "r²SCAN relaxation in our DFT code, 128 runs (161 atoms): 113 to 1,314 s each on 16 vCPUs (AMD EPYC, Intel Xeon).", "HSE06 single point in our DFT code, 4 runs (161 atoms): 537 to 1,134 s each on 16 vCPUs (AMD EPYC, Intel Xeon)."]}